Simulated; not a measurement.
{"formula": "Ac(OH)2I", "space_group": "P2_1/m", "property": "spin–orbit splittings at the band edges", "method": {"name": "r²SCAN with spin–orbit coupling", "program": "dft", "known_error": "In our tests on 11 semiconductors with no atom heavier than tellurium, r²SCAN's split-off energies were typically 5% under the measured ones (in Carrier and Wei, arXiv:cond-mat/0403409), while its gaps are usually too narrow, and its spin splittings have had only one test against measurement (Sakano et al., arXiv:1205.3005)."}, "notes": ["The bands, and so the gap, were made self-consistent with spin–orbit coupling, with no atom moved.", "The crystal has an inversion, which with time reversal keeps every level twofold, so no band's spins are split.", "The remaining notes are on the crystal's structure and ground state.", "The gap in r²SCAN+rVV10 is typically 20 to 30% too narrow, by our tests.", "With spin–orbit coupling a gap in r²SCAN+rVV10 is usually too narrow, so it needn't be nearer the real one than the gap without."], "caution": "The crystal's structure or ground state is in some doubt; see the notes after the results.", "values": {"r²SCAN_gap_without_the_coupling_eV": 4.24, "r²SCAN_gap_with_the_coupling_eV": 3.93, "valence_top_at": "Γ", "conduction_bottom_at": "Γ", "valence_spin_splitting_meV": 0, "valence_spin_splitting_coefficient_α_eV_Å": 0, "conduction_spin_splitting_meV": 0, "conduction_spin_splitting_coefficient_α_eV_Å": 0}, "structure": {"cell": {"a": 6.69, "b": 4.247, "c": 7.745, "beta": 114.56}, "sites": [["Ac", "2e", 0.1906, 0.25, 0.3848], ["O", "2e", 0.0687, 0.25, 0.6536], ["O", "2e", 0.604, 0.25, 0.4329], ["H", "2e", 0.1865, 0.25, 0.7801], ["H", "2e", 0.5957, 0.25, 0.305], ["I", "2e", 0.7189, 0.25, 0.9383]], "relaxed_in": "r²SCAN+rVV10", "starting_structure": "a guess, made by putting other elements into a structure that a learned potential had relaxed, and scaling its cell"}, "ground_state": {"method": "r²SCAN+rVV10", "program": "dft", "energy_above_hull_meV_per_atom": 0, "magnetic_order": "none"}, "notes_on_the_results": {"notes": ["Without the coupling, neither edge is a threefold level that lies clear of the other bands, so no split-off energy is given.", "The remaining notes are on the crystal's structure and ground state.", "The crystal's strongest bonds, judged by their lengths, formed layers before its relaxation, and now form a three-dimensional network."]}, "run_times": {"this_property": ["r²SCAN single point, 2 runs (12 atoms): 15 s (48 k-points) and 44 s (200 k-points) on 4 vCPUs (Intel Xeon).", "r²SCAN single point with band energies (12 atoms, 48 k-points, bands at 100 k-points): 8 s on 16 vCPUs (Intel Xeon).", "r²SCAN single point with band energies (12 atoms, 48 k-points, bands at 5 k-points): 18 s on 4 vCPUs (Intel Xeon).", "r²SCAN+SOC single point with band energies (12 atoms, 48 k-points, with a search for the band edges over many further k-points): 2.8 min on 16 vCPUs (Intel Xeon).", "Together these used 52 vCPU-minutes."]}}